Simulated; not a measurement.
{"formula": "MnTe2", "space_group": "Pa-3", "property": "relaxed structure and ground state", "method": {"name": "vdW-DF-cx", "program": "VASP 6.6.1", "in_general": "The crystal is relaxed with density functional theory in VASP, a plane-wave PAW code, using vdW-DF-cx, a nonlocal van der Waals functional, with spin. DFT starts from a learned potential's guess (PET-MAD or PET-OMat) where that lies near the starting structure, and from the starting structure too where the guess goes far. A few collinear magnetic orders are tried wherever a moment survives, and the relaxation keeps the starting symmetry unless such an order lowers it. All this is at 0 K, for perfectly ordered crystals, without zero-point energy, spin–orbit coupling or a Hubbard U. VASP gives the energies, forces and stresses, and our own optimiser moves the atoms and the cell, with the stress corrected for the finite cutoff.", "caveats": ["This functional's exchange is a GGA's, which makes a magnetic insulator's gap far too narrow, or closes it. In our test rev-vdW-DF2 gave NiCl₂ 1.0 eV, where HSE06 gave 4.2.", "The ground state's runs didn't search the filling of the open d or f shell, so a state of lower energy, perhaps with a gap, may have been missed."]}, "notes": ["This functional's exchange is a GGA's, which makes a magnetic insulator's gap far too narrow, or closes it. In our test rev-vdW-DF2 gave NiCl₂ 1.0 eV, where HSE06 gave 4.2."], "values": {"volume_Å3_per_atom": 22.4, "density_g_per_cm3": 7.66, "formation_energy_eV_per_atom": -0.137, "band_gap_eV": 0.0, "magnetic_order": "antiferromagnetic", "net_spin_moment_μB_per_formula_unit": 0.0, "largest_atomic_spin_moment_μB": 2.68}, "structure": {"cell": {"a": 6.454}, "sites": [["Mn", "4a", 0, 0, 0], ["Te", "8c", 0.3649, 0.3649, 0.3649]], "relaxed_in": "vdW-DF-cx", "starting_structure": "a measured one from the Crystallography Open Database", "before_relaxation": {"space_group": "Pa-3", "cell": {"a": 6.943}, "sites": [["Mn", "4a", 0, 0, 0], ["Te", "8c", 0.386, 0.386, 0.386]]}}, "measured": ["Measured at an unlisted temperature: a = 6.943 Å (Elliott, Journal of the American Chemical Society, 1937; COD 1011352). Cells that old were often given in kX units, and so may be 0.2% too short. The relaxed volume is 19.7% smaller. In the measured cell, the relaxed fractional coordinates put every atom within 0.26 Å of its measured place. One Te atom's nearest Te in the measured crystal lies at 2.74 Å, and in the relaxed one those two lie 3.02 Å apart. Either the calculation or the measurement may be at fault, since published coordinates are often much less sure than the cell."], "notes_on_the_results": {"notes": ["Relaxed MnTe₂: space group Pa-3, 12 atoms in the primitive cell, 22.40 Å³ per atom, 7.66 g/cm³", "Neighbours: Mn has 6 Te at 2.66 Å [MnTe₆ octahedron, angles 84 to 96°]. Te has 3 Mn at 2.66 Å and 1 Te at 3.02 Å.", "DFT ends in this structure both from the starting structure and from a learned potential's guess.", "Formation energy: −0.137 eV per atom, from antiferromagnetic fcc Mn (space group Fm-3m, not its usual form) and trigonal Te (space group P3_121).", "Magnetism: antiferromagnetic, with no net moment. Spins are opposed in 2/3 of the Mn–Mn pairs at 4.56 Å and in 1/3 at 6.45 Å. The moments within atomic spheres, whose radii are about 0.4 of each atom's shortest bond and so grow with it, are Mn ±2.68 μB.", "This is the lowest state found from 26 collinear starts. On one structure close to the final one, rougher runs with fewer k-points give the states these energies in meV per Mn, by the share of Mn–Mn pairs that are opposed: this order (2/3 at 4.56 Å and 1/3 at 6.45 Å), −95; 2/3 at 4.56 Å and none at 6.45 Å, −79; half at 4.56 Å and all at 6.45 Å, −44; 1/3 at 4.56 Å and 1/3 at 6.45 Å, −10.7; parallel, 0. With each relaxed and with the full k-points, this state lies 52 meV per Mn below parallel spins.", "This order strains the crystal by up to 0.3% and shifts atoms by up to 0.01 Å, which is averaged out in the structure above.", "Band gap (vdW-DF-cx): none, so it is a metal. The density of states at the Fermi level, averaged over about 0.1 eV, is 0.75 per eV per atom."]}, "run_times": {"this_calculation": ["VASP, vdW-DF-cx single point, 39 runs (12 atoms): from 42 s (3×3×3 k-mesh, spin-polarised, light settings) to 6.0 min (256 k-points, spin-polarised) on 16 vCPUs, summing to 81 min.", "VASP, vdW-DF-cx single point, 25 runs (24 atoms, spin-polarised): from 3.9 min (4×4×4 k-mesh, light settings) to 87 min (64 k-points, light settings) on 32 vCPUs, summing to 4.2 h.", "The learned potential PET-OMat, finite-difference Hessian to precondition DFT's relaxation, 11 runs: from 8 s (12 atoms) to 13 s (24 atoms) on 4 vCPUs (AMD EPYC), summing to 2.0 min.", "VASP, vdW-DF-cx relaxation, 8 runs (12 atoms, spin-polarised): from 5.2 min (3×3×3 k-mesh, 7 steps) to 23 min (54 k-points, 11 steps) on 16 vCPUs, summing to 84 min.", "VASP, vdW-DF-cx relaxation, 3 runs (24 atoms, 48 k-points, spin-polarised): from 30 min (5 steps) to 36 min (7 steps) on 32 vCPUs (AMD EPYC), summing to 1.7 h.", "VASP, vdW-DF-cx single point with band energies (24 atoms, 100 k-points, bands at 75 k-points, spin-polarised): 29 min on 32 vCPUs (AMD EPYC).", "Together these used 248 vCPU-hours."]}}